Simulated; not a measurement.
{"formula": "Na2AuNpO6", "space_group": "C2/m", "property": "refractive index and optical absorption", "method": {"name": "r²SCAN by independent particles, moved to HSE06's gap, without excitons, local fields, phonons or spin–orbit coupling", "program": "dft", "known_error": "In our tests on 54 crystals with direct gaps over 1.2 eV, it missed the refractive index measured below the gap by 3% on average, while Abbe numbers were about a quarter too high, and absorption near the edge was often only half the measured."}, "notes": ["The onsets share the error of HSE06's gap. In our three tests on gaps that end in an empty f level, HSE06 without spin–orbit coupling lay 0 to 1.1 eV above the measured optical gap.", "Coordinates of k are in the reciprocal axes of the conventional cell.", "The remaining notes are on the crystal's structure and ground state.", "Where empty 5f levels set the gap, that in r²SCAN can be far narrower than a hybrid functional's, and we haven't tested it against measurement."], "caution": "Some of these results are doubtful; see the notes after them.", "structure": {"cell": {"a": 11.115, "b": 5.623, "c": 5.058, "beta": 116.31}, "sites": [["Na", "4i", 0.2448, 0, 0.6817], ["Au", "2a", 0, 0, 0], ["Np", "2d", 0, 0.5, 0.5], ["O", "4i", 0.3342, 0, 0.1845], ["O", "8j", 0.0798, 0.2399, 0.3169]], "relaxed_in": "r²SCAN", "starting_structure": "a calculated one from the Alexandria database"}, "values": {"refractive_index_at_long_wavelengths": 2.23, "electronic_permittivity": 4.96, "refractive_index_at_589_nm": 2.43, "refractive_index_at_589_nm_by_polarisation": {"nearly perpendicular to the bc plane": 2.07, "at 3° from c": 2.56, "along b": 2.64}, "birefringence_at_long_wavelengths": 0.364, "birefringence_at_589_nm": 0.572, "abbe_number": null, "onset_of_direct_absorption_at_1_per_μm_eV": 2.3, "onset_above_band_gap_eV": 0.25, "onset_of_direct_absorption_at_10_per_μm_eV": 3.33, "direct_absorption_at_589_nm_per_μm": 0, "efficiency_of_an_ideal_solar_cell_0.5_μm_thick_by_direct_absorption_percent": 15.0}, "ground_state": {"method": "r²SCAN", "program": "dft", "energy_above_hull_meV_per_atom": 31, "magnetic_order": "none"}, "notes_on_the_results": {"notes": ["Every transition is moved up by 1.34 eV, which makes the least direct gap 2.21 eV, as in HSE06. The band gap in HSE06 is 2.05 eV, and without phonons nothing is absorbed between the two.", "The transition across r²SCAN's least direct gap, at the zone-boundary point k = (0, 0, 0.5), is forbidden or nearly so: its Kane energy 2|p|²/m is under 0.01 eV. No transition at that point up to 3.0 eV higher has a mean Kane energy of 1 eV.", "Some polarisation reaches 1 per μm at 2.22 eV, and at 3.41 eV all of them do, a spread of 1.19 eV. The first polarisation lies along b and the last at 45° from a, 90° apart.", "Up to 9 eV, the mean ε₂, smoothed by 0.1 eV, has peaks of 5.7 at 3.7 eV, 5.1 at 5.3 eV, 4.3 at 6.7 eV and 3.7 at 8.0 eV.", "The mean index rises by 0.1507 from 656 to 486 nm, for an Abbe number of 9.5, which doesn't count, since the crystal absorbs at or near those wavelengths.", "Sunlight (AM1.5G) offers 13.6 mA/cm² above the band gap of 2.05 eV, of which a film 500 nm thick on a mirror, with no reflection at its front, absorbs 9.4 by direct transitions. With only the radiative loss of a perfect absorber with that gap, a film's efficiency would be 15.0%. That is as uncertain as the absorption near the edge.", "The shift exceeds the gap that it corrects, so the strength of the absorption near the edge is uncertain. With an empty 5f shell, the real absorption can begin far under HSE06's gap. UO₃'s begins about 1 eV under it (Wei et al., Chem. Sci. 16, 6744, 2025), and uranyl salts absorb from 2.5 eV (Skrodzki et al., Sci. Rep. 8, 11629, 2018), though our HSE06 gives UO₂F₂ a gap of 5.0 eV. If p, d or f levels of Au and Np form a band edge, spin–orbit coupling mixes them, which can brighten a weak or forbidden transition, though not one that parity forbids, and can shrink the spread between polarisations. r²SCAN misplaces the f levels of Np, so the transitions from or to them are unreliable.", "Spin–orbit coupling, which is left out, narrows the least direct gap by 0.09 eV, and may move the onsets by as much."]}, "run_times": {"this_property": ["HSE06 single point with band energies (10 atoms, 135 k-points, bands at 8 k-points): 4.0 min on 16 vCPUs (Intel Xeon).", "r²SCAN single point with independent-particle optics, 2 runs (10 atoms, 245 k-points): 43 s (1 k-point for the optics, 26 empty bands) and 8.3 min (43 empty bands, k·p interpolation between the k-points) on 4 vCPUs (Intel Xeon).", "Together these used 1.7 vCPU-hours."]}}